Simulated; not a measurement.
{"formula": "ScGa3N4", "space_group": "Cm", "property": "surface energy and band edges", "of": {"face": "(1 1 -1)", "terminations": ["Ga2N2, with ScGaN2 at 0.94 Å beneath it as cut", "ScGaN2, with Ga2N2 at 0.94 Å beneath it as cut"]}, "method": {"name": "r²SCAN on a slab, with HSE06 for the band edges that are marked so", "program": "dft", "known_error": "In our tests on ten faces, ionisation energies were on average 0.4 eV off in HSE06 and 0.8 in r²SCAN, and up to 1.1 and 1.7 too low (MgO), and seven faces' affinities 0.3 and 0.4 eV off on average, and up to 0.9 and 1.2; the surface energy is untested."}, "notes": ["The band edges are the crystal's own, and leave out the face's states in the gap, which either side may hold.", "The cut breaks 8.7 Ga–N (1.96 to 1.99 Å) and 2.9 Sc–N (2.03 Å) bonds per nm², for the two new faces together.", "The slab's two sides differ, so its energy and stress are their means, and any pair of numbers is in the order of the terminations.", "The slab is bare and stoichiometric. A learned potential (PET-OMat) chose its cut and starting positions, from which r²SCAN relaxed it, with its middle held. A reconstruction may have been missed.", "The remaining notes are on the crystal's structure and ground state.", "The gap in r²SCAN is typically 20 to 30% too narrow, by our tests."], "caution": "Some of these results are doubtful; see the notes after them.", "structure": {"cell": {"a": 11.922, "b": 3.263, "c": 5.664, "beta": 118.33}, "sites": [["Sc", "2a", 0, 0, 0], ["Ga", "2a", 0.2433, 0, 0.9038], ["Ga", "2a", 0.4974, 0, 0.4916], ["Ga", "2a", 0.7493, 0, 0.4161], ["N", "2a", 0.057, 0, 0.7067], ["N", "2a", 0.3067, 0, 0.3015], ["N", "2a", 0.5645, 0, 0.242], ["N", "2a", 0.8014, 0, 0.8011]], "relaxed_in": "r²SCAN", "starting_structure": "an ordered model of a disordered alloy, made by putting other elements into a structure from the Materials Project or the Crystallography Open Database and relaxing it with the learned potential PET-OMat", "slab": {"atoms": 48, "thickness_A": 17.0, "surface_cell": {"a": 6.18, "b": 6.18, "gamma": 116.2}}}, "values": {"mean_surface_energy_J_per_m2": 1.56, "ionisation_energy_eV": [6.39, 4.25], "electron_affinity_eV": [3.81, 1.67], "ionisation_energy_hse06_eV": [6.84, 4.67], "electron_affinity_hse06_eV": [3.45, 1.28], "filled_surface_states_above_valence_top_eV": 0.33, "empty_surface_states_below_conduction_bottom_eV": 0.34, "mean_tensile_surface_stress_averaged_over_directions_N_per_m": -0.4, "outer_atoms_move_out_from_slab_middle_A": [{"N": {"least": -0.09, "greatest": 0.11}, "Ga": -0.36}, {"Ga": -0.35, "N": -0.17, "Sc": 0.17}]}, "ground_state": {"method": "r²SCAN", "program": "dft", "energy_above_hull_meV_per_atom": 135, "magnetic_order": "none"}, "notes_on_the_results": {"notes": ["The surface stress isn't converged with thickness: a thinner slab gives -0.1 N/m."]}, "run_times": {"this_property": ["The learned potential PET-OMat, first guess at the structure, which DFT may not use (8 atoms): 10 s on 4 vCPUs (AMD EPYC).", "The learned potential PET-OMat, screening and relaxations of candidate slabs, 4 runs (at most 128 atoms): from 34 s (1 face) to 4.7 min (14 faces) on 16 vCPUs, summing to 7.3 min.", "r²SCAN relaxation in a fixed cell, 7 runs (cell with vacuum): from 14 s (24 atoms, 15 k-points, 4 steps) to 93 s (40 atoms, 72 k-points, 5 steps) on 16 vCPUs (AMD EPYC), summing to 4.2 min.", "r²SCAN single point, 16 runs: from 14 s (32 atoms, 16 k-points, cell with vacuum) to 2.5 min (40 atoms, 153 k-points, cell with vacuum) on 16 vCPUs (AMD EPYC), summing to 14 min.", "r²SCAN single point, 6 runs: from 10 s (8 atoms, 140 k-points) to 46 s (24 atoms, 28 k-points, cell with vacuum) on 4 vCPUs (AMD EPYC), summing to 1.7 min.", "r²SCAN single point with band energies, 2 runs (cell with vacuum): 51 s (48 atoms, 16 k-points, bands at 20 k-points) and 1.8 min (88 atoms, 8 k-points, bands at 22 k-points) on 16 vCPUs (AMD EPYC).", "r²SCAN single point with band energies, 2 runs (8 atoms, bands at 1 k-point): 7 s (108 k-points) and 7 s (80 k-points) on 4 vCPUs (AMD EPYC).", "HSE06 single point with band energies (8 atoms, 108 k-points, bands at 1 k-point): 16 s on 16 vCPUs (Intel Xeon).", "HSE06 single point, 3 runs (cell with vacuum): from 4.4 min (32 atoms, 4 k-points) to 14 min (56 atoms, 6 k-points) on 16 vCPUs (AMD EPYC), summing to 25 min.", "Together these used 15 vCPU-hours.", "These runs were for 5 cuts of its faces together."]}}